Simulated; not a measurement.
{"formula": "Cu5O4(PO4)2", "space_group": "P-1", "property": "orbital make-up of the electronic states", "method": {"name": "r²SCAN, with Löwdin's projections of the states", "program": "our DFT code", "known_error": "In our tests on 61 crystals, our DFT code and VASP agreed within 0.05 eV on a centre and 1 point on a share nine times in ten, but another choice of orbitals often changes a share by 10 to 60% of itself, and typically moves a centre by 0.1 eV, or by 0.3 for an early metal's d and 0.7 for a metal's p."}, "notes": ["Our DFT code projects the states on free atoms' orbitals, made orthogonal by Löwdin's method, and our own script averages over energy, so counts and shares are approximate.", "A shell's centre is the mean energy of the middle 80% of its filled states, over all its element's atoms, and its marks are the means around their 10% and 90% points. Its count includes its share of the bonds, so a formally empty shell has one too.", "What a shell has below the lowest energy that is counted, as in the 2s bands of N, O and F, is left out, so its count can be short.", "Energies are from the valence-band top, and states are counted down to −12 eV. A shell may have gaps between its marks, so its centre is a mean and needn't be a level. Weight in a distant band can pull a mark far out, and the centre too.", "The shares of the highest filled and the lowest empty state are means over any states that are degenerate with them. Those within 0.3 eV can differ, since a flatter band nearby can outweigh that state.", "The rest of the states lies in shells that aren't named, such as most elements' outer s, or in no orbital, as between the atoms. Most metals' empty p shells aren't projected on, so their neighbours' counts and shares take in part of that weight.", "The remaining notes are on the crystal's structure and ground state.", "r²SCAN can choose the wrong magnetic order, or give one to a crystal that really has none."], "caution": "The crystal's structure or ground state is in some doubt; see the notes after the results.", "structure": {"cell": {"a": 4.506, "b": 5.835, "c": 8.141, "alpha": 75.49, "beta": 85.38, "gamma": 85.5}, "sites": [["Cu", "1a", 0, 0, 0], ["Cu", "1b", 0, 0, 0.5], ["Cu", "1c", 0, 0.5, 0], ["Cu", "2i", 0.0576, 0.5439, 0.3286], ["P", "2i", 0.4947, 0.1676, 0.2329], ["O", "2i", 0.1192, 0.2843, 0.8652], ["O", "2i", 0.1569, 0.3174, 0.5198], ["O", "2i", 0.3007, 0.41, 0.1778], ["O", "2i", 0.276, 0.9737, 0.3005], ["O", "2i", 0.2891, 0.7979, 0.6428], ["O", "2i", 0.3436, 0.8476, 0.9374]], "relaxed_in": "r²SCAN", "starting_structure": "a calculated one from the Alexandria database"}, "values": {"filled_shells": {"Cu 3d": {"electrons_per_atom": 9.0, "centre_eV": -2.99, "lower_mark_eV": -5.6, "upper_mark_eV": -1.1}, "P 3p": {"electrons_per_atom": 1.0, "centre_eV": -5.76, "lower_mark_eV": -7.3, "upper_mark_eV": -2.6}, "O 2p": {"electrons_per_atom": 5.0, "centre_eV": -3.51, "lower_mark_eV": -6.9, "upper_mark_eV": -0.9}}, "shares_within_0.3_eV_of_the_valence_band_top_percent": {"O 2p": 59, "Cu 3d": 36, "the rest": 5}, "shares_within_0.3_eV_of_the_conduction_band_bottom_percent": {"O 2p": 52, "Cu 3d": 42, "P 3p": 1, "the rest": 5}, "shares_of_the_highest_filled_state_percent": {"O 2p": 61, "Cu 3d": 34, "the rest": 5}, "shares_of_the_lowest_empty_state_percent": {"O 2p": 51, "Cu 3d": 43, "P 3p": 1, "the rest": 5}}, "ground_state": {"method": "r²SCAN", "program": "our DFT code", "energy_above_hull_meV_per_atom": 92, "magnetic_order": "antiferromagnetic"}, "notes_on_the_results": {"notes": ["The remaining notes are on the crystal's structure and ground state.", "Without a U, the gap in r²SCAN of a compound with moments on an open d shell can be several times too narrow."]}, "run_times": {"this_property": ["Our DFT code, r²SCAN single point with density of states (38 atoms, 84 k-points, 546-point k-mesh for the density of states, spin-polarised): 7.0 min on 16 vCPUs (Intel Xeon)."]}}